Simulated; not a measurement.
{"material": "GaN with Mg on 8.33% of the cation sites and Hf on 8.33% of the cation sites, stress-free", "wanted": "its permittivity, stiffness and piezoelectric constants", "series": ["Wurtzites with 4 Mg on cation sites and 4 Hf on cation sites, in a cell of 48 formula units, stress-free: the host changes", "GaN with 4 Mg on cation sites and 4 X on cation sites, in a cell of 48 formula units, stress-free: the element X changes", "GaN with n Mg on cation sites and n Hf on cation sites, in a cell of 48 formula units, stress-free: the number n changes", "GaN with 4 X on cation sites and 4 Hf on cation sites, in a cell of 48 formula units, stress-free: the element X changes"], "method": "Plane-wave PAW DFT in our DFT code, at 0 K, in a neutral periodic cell of 48 formula units, Ga40Mg4Hf4N48, with a smooth cutoff centred at 570 eV (510 in HSE06). Structures were searched with the learned potential PET-MAD, and relaxed on the forces of r²SCAN+rVV10. The cations are in one fixed quasi-random arrangement. The cell's a and c are relaxed, and it keeps its hexagonal shape. Values in r²SCAN, PBEsol, LDA and HSE06 are each relaxed again in that functional, on its own lattice. Gaps are between the last filled and the first empty level on four k-points that include Γ, after a search for lower electronic states. Optical permittivities and Born charges are by perturbation theory, on k-points that our DFT code refines. The ions' harmonic response, the stiffness and the Berry phases are by finite differences on a shifted 2×2×2 k-mesh, and in HSE06 on those four points.", "definitions": "Permittivities are relative and at fixed strain, stiffnesses are at fixed field, and piezoelectric constants are the proper ones. All are those of one domain, with no part from moving walls, hopping defects or a change of phase. Axis 3 is c, from a cation to the anion that it bonds along c, and the tensors are averaged about it. d33f = e33/C33 and e31f = e31 − e33·C13/C33 are a clamped film's, kt² = e33²/(e33² + ε₀·ε33·C33), and the sound speed is the longitudinal one at open circuit. The effective polar frequency is that at which one vibration with all the Born charges' strength would give the ions' part of the permittivity. The shifts are means along axis 3, for a field or a strain along it, and linearity is tested only there. Coordinations are Hoppe's effective ones.", "known_errors": ["Mean errors of r²SCAN+rVV10 against measurements at room temperature, with marks that were set beforehand: undoped wurtzites' stiffness, 5% on 15 values (mark 10%); undoped wurtzites' piezoelectric constants, 17% on 6 values (mark 20%); undoped wurtzites' static permittivity, 8% on 5 values (mark 15%); d33 in wurtzite alloys other than AlScN, 57% on 4 values (mark 30%), which misses; their gain in d33, 37% on 6 changes with doping (mark 50%); wurtzites' optical permittivity, 12% on 11 values (mark 10%) and 37% on 5 changes with doping (mark 50%), which misses.", "For GaN alone, the sizes were off by these amounts: static permittivity +0 to +1% (2 values); stiffness −2 to +5% (5 values); optical permittivity +1% (1 value).", "Most alloys' measured values are films' or resonators', and laboratories differ by up to about half, so that error may not all be the method's. Strained films, GaN's piezoelectric constants and hosts other than AlN, GaN and ZnO weren't checked against measurements.", "Against denser k-meshes, in three alloys, the semilocal permittivities, stiffnesses and e33 moved by 0.2% at most, and the shears' e by under 2%.", "In 8 polar cells VASP, along our DFT code's patterns of shifts, differed on average by 12.6% in the ions' part of ε33, 1.2% in e33 and 0.3% in C33.", "In 12 nitride alloys, the standard deviation between two or three quasi-random arrangements was 0 to 8% in e33, 1 to 12% in d33f and 0 to 5% in ε33."], "phases": {"wurtzite": {"static_permittivity_33": {"r²SCAN+rVV10": 11.88, "r²SCAN": 11.95, "PBEsol": 12.68, "LDA": 12.22, "HSE06": 11.72}, "static_permittivity_11": {"r²SCAN+rVV10": 9.87, "r²SCAN": 9.94, "PBEsol": 10.48, "LDA": 10.11, "HSE06": 9.6}, "optical_permittivity_33": {"r²SCAN+rVV10": 5.69, "r²SCAN": 5.68, "PBEsol": 6.22, "LDA": 6.05, "HSE06": 5.35}, "optical_permittivity_11": {"r²SCAN+rVV10": 5.5, "r²SCAN": 5.49, "PBEsol": 5.99, "LDA": 5.84, "HSE06": 5.18}, "e33_C_per_m2": {"r²SCAN+rVV10": 1.25, "r²SCAN": 1.17, "PBEsol": 1.23, "LDA": 1.3, "HSE06": 1.23}, "e31_C_per_m2": {"r²SCAN+rVV10": -0.5, "r²SCAN": -0.46, "PBEsol": -0.49, "LDA": -0.53, "HSE06": -0.48}, "e15_C_per_m2": {"r²SCAN+rVV10": -0.3, "r²SCAN": -0.27, "PBEsol": -0.29, "LDA": -0.31, "HSE06": -0.28}, "d33_pm_per_V": {"r²SCAN+rVV10": 5.4, "r²SCAN": 5.1, "PBEsol": 5.7, "LDA": 5.7, "HSE06": 5.3}, "d31_pm_per_V": {"r²SCAN+rVV10": -2.3, "r²SCAN": -2.2, "PBEsol": -2.5, "LDA": -2.5, "HSE06": -2.2}, "d15_pm_per_V": {"r²SCAN+rVV10": -3.5, "r²SCAN": -3.1, "PBEsol": -3.6, "LDA": -3.7, "HSE06": -3.1}, "d33f_pm_per_V": {"r²SCAN+rVV10": 3.85, "r²SCAN": 3.66, "PBEsol": 4.03, "LDA": 3.99, "HSE06": 3.82}, "e31f_C_per_m2": {"r²SCAN+rVV10": -0.91, "r²SCAN": -0.84, "PBEsol": -0.9, "LDA": -0.97, "HSE06": -0.88}, "thickness_coupling_kt2_percent": {"r²SCAN+rVV10": 4.4, "r²SCAN": 3.9, "PBEsol": 4.2, "LDA": 4.6, "HSE06": 4.3}, "C33_GPa": {"r²SCAN+rVV10": 323, "r²SCAN": 320, "PBEsol": 304, "LDA": 325, "HSE06": 321}, "C11_GPa": {"r²SCAN+rVV10": 324, "r²SCAN": 321, "PBEsol": 305, "LDA": 324, "HSE06": 327}, "C12_GPa": {"r²SCAN+rVV10": 136, "r²SCAN": 131, "PBEsol": 128, "LDA": 138, "HSE06": 133}, "C13_GPa": {"r²SCAN+rVV10": 107, "r²SCAN": 103, "PBEsol": 102, "LDA": 110, "HSE06": 105}, "C44_GPa": {"r²SCAN+rVV10": 86, "r²SCAN": 87, "PBEsol": 81, "LDA": 85, "HSE06": 90}, "sound_speed_along_c_km_per_s": {"r²SCAN+rVV10": 7.32, "r²SCAN": 7.29, "PBEsol": 7.11, "LDA": 7.27, "HSE06": 7.31}, "gap_eV": {"r²SCAN+rVV10": 2.27, "r²SCAN": 2.27, "PBEsol": 1.8, "LDA": 2.01, "HSE06": 3.09}, "lattice_constants_A": {"r²SCAN+rVV10": [3.229, 5.189], "r²SCAN": [3.235, 5.202], "PBEsol": [3.233, 5.2], "LDA": [3.203, 5.153], "HSE06": [3.237, 5.194]}, "what_explains_them_in_r²SCAN+rVV10": {"c_over_a": 1.607, "mean_u": 0.3806, "least_and_most_buckling_of_a_column_A": [0.46, 0.67], "volume_per_cation_site_A3": 23.42, "density_g_per_cm3": 6.31, "by_element": {"Ga": {"coordination": 4.0, "bond_A": 1.949, "bader_charge_e": 1.66, "born_charge_11_33_e": [2.66, 2.79], "shift_against_N_pm_per_MV_per_cm": 0.26, "shift_against_N_pm_per_percent_of_strain": 0.87}, "Mg": {"coordination": 4.0, "bond_A": 2.057, "bader_charge_e": 1.7, "born_charge_11_33_e": [1.87, 2.08], "shift_against_N_pm_per_MV_per_cm": 0.26, "shift_against_N_pm_per_percent_of_strain": 1.18}, "Hf": {"coordination": 4.0, "bond_A": 2.04, "bader_charge_e": 2.33, "born_charge_11_33_e": [3.5, 4.02], "shift_against_N_pm_per_MV_per_cm": 0.42, "shift_against_N_pm_per_percent_of_strain": 2.45}, "N": {"coordination": 3.9, "bond_A": 1.964, "bader_charge_e": -1.72, "born_charge_11_33_e": [-2.66, -2.83]}}, "effective_polar_frequency_11_33_per_cm": [544, 486], "ions'_part_of_the_permittivity_33": {"linear": 6.19, "between fields of ±1 MV/cm": 6.19}, "with_the_ions_clamped": {"e33_C_per_m2": -0.83, "C33_GPa": 423}, "ions'_part_of_e33_C_per_m2": {"linear": 2.08, "between strains of ±0.5%": 2.07}}}}, "changes": {"from": "GaN, stress-free", "the wurtzite phase's static permittivity along c": {"r²SCAN+rVV10": 1.34, "r²SCAN": 1.32, "PBEsol": 1.49, "LDA": 1.52, "HSE06": 1.44, "methods_agree_on_the_sign": "yes"}, "the wurtzite phase's e33, in C/m²": {"r²SCAN+rVV10": 0.46, "r²SCAN": 0.44, "PBEsol": 0.48, "LDA": 0.49, "HSE06": 0.46, "methods_agree_on_the_sign": "yes"}, "the wurtzite phase's d33 with its plane clamped, in pm/V": {"r²SCAN+rVV10": 1.89, "r²SCAN": 1.84, "PBEsol": 2.07, "LDA": 2.01, "HSE06": 1.9, "methods_agree_on_the_sign": "yes"}, "the wurtzite phase's thickness coupling kt², in %": {"r²SCAN+rVV10": 2.8, "r²SCAN": 2.5, "PBEsol": 2.7, "LDA": 2.9, "HSE06": 2.7, "methods_agree_on_the_sign": "yes"}, "the wurtzite phase's C33, in GPa": {"r²SCAN+rVV10": -81, "r²SCAN": -79, "PBEsol": -78, "LDA": -84, "HSE06": -80, "methods_agree_on_the_sign": "yes"}}, "r²SCAN+rVV10_structure_of_the_wurtzite_phase": {"cell_A": [[9.686, 0.0, 0.0], [0.0, 11.184, 0.0], [0.0, 0.0, 10.379]], "fractional_positions": {"Ga": "0.9990 0.9993 0.9982; 0.1665 0.2468 0.9980; 0.0020 0.1622 0.2513; 0.1645 0.4084 0.2500; 0.9997 0.9988 0.5021; 0.1654 0.2445 0.5027; 0.9998 0.1659 0.7500; 0.1663 0.4135 0.7503; 0.0043 0.5018 0.9948; 0.1611 0.7549 0.9953; 0.0010 0.6714 0.2544; 0.1631 0.9238 0.2529; 0.9973 0.5005 0.5068; 0.1613 0.7578 0.5050; 0.0010 0.6684 0.7485; 0.1666 0.9191 0.7498; 0.3335 0.9996 0.9982; 0.5015 0.2490 0.9984; 0.3324 0.1670 0.2509; 0.5001 0.4046 0.2511; 0.5012 0.2426 0.5037; 0.3350 0.1627 0.7501; 0.3334 0.4939 0.9993; 0.4999 0.7552 0.9906; 0.5018 0.9283 0.2545; 0.5026 0.7581 0.5077; 0.4979 0.9187 0.7500; 0.8320 0.2460 0.9941; 0.6659 0.1600 0.2520; 0.6682 0.9983 0.5030; 0.8333 0.2453 0.5051; 0.6649 0.1659 0.7506; 0.8340 0.4167 0.7526; 0.6627 0.4987 0.9905; 0.8379 0.7532 0.9939; 0.8347 0.9233 0.2523; 0.6711 0.4989 0.5102; 0.8363 0.7529 0.5058; 0.6686 0.6689 0.7493; 0.8352 0.9178 0.7514", "Mg": "0.3326 0.0018 0.4997; 0.4999 0.4125 0.7505; 0.3315 0.6683 0.7576; 0.6670 0.0003 0.9964", "Hf": "0.3284 0.6704 0.2307; 0.3321 0.4989 0.4962; 0.8366 0.4129 0.2452; 0.6689 0.6720 0.2482", "N": "0.9991 0.0018 0.1877; 0.1637 0.2473 0.1874; 0.9984 0.1654 0.4394; 0.1548 0.4122 0.4378; 0.9992 0.0022 0.6892; 0.1657 0.2481 0.6905; 0.0000 0.1662 0.9386; 0.1665 0.4142 0.9404; 0.0088 0.5055 0.1870; 0.1539 0.7595 0.1866; 0.9989 0.6646 0.4412; 0.1578 0.9156 0.4364; 0.0002 0.4994 0.6930; 0.1596 0.7549 0.6895; 0.0009 0.6654 0.9379; 0.1655 0.9187 0.9403; 0.3317 0.0014 0.1902; 0.5022 0.2442 0.1893; 0.3323 0.1771 0.4352; 0.5119 0.4128 0.4396; 0.3313 0.9991 0.6957; 0.4997 0.2404 0.6871; 0.3333 0.1672 0.9411; 0.4980 0.4161 0.9484; 0.3329 0.4882 0.1981; 0.5023 0.7626 0.1853; 0.3328 0.6759 0.4323; 0.5082 0.9152 0.4386; 0.3246 0.4972 0.6856; 0.5065 0.7525 0.6913; 0.3304 0.6643 0.9666; 0.4924 0.9149 0.9366; 0.6689 0.9993 0.1944; 0.8342 0.2411 0.1868; 0.6695 0.1652 0.4403; 0.8343 0.4150 0.4421; 0.6693 0.9995 0.6912; 0.8340 0.2511 0.6914; 0.6665 0.1744 0.9361; 0.8355 0.4177 0.9458; 0.6601 0.4977 0.1867; 0.8418 0.7552 0.1868; 0.6688 0.6654 0.4441; 0.8345 0.9156 0.4407; 0.6749 0.5037 0.6933; 0.8350 0.7510 0.6912; 0.6680 0.6675 0.9435; 0.8415 0.9135 0.9366"}}, "run_times": ["one phase's search with PET-MAD, and its r²SCAN+rVV10 relaxations in our DFT code, 2 runs (96 atoms): 146 to 188 s each on 8 vCPUs (AMD EPYC).", "r²SCAN+rVV10 relaxations and responses to fields and strains, for 1 phase, in our DFT code (96 atoms): 145 s on one H200.", "the phases relaxed again in r²SCAN, in our DFT code, with steps from PET-MAD (96 atoms): 58 s on 8 vCPUs (AMD EPYC).", "r²SCAN relaxations and responses to fields and strains, for 1 phase, in our DFT code (96 atoms): 92 s on one H200.", "the phases relaxed again in PBEsol, in our DFT code, with steps from PET-MAD (96 atoms): 52 s on 8 vCPUs (AMD EPYC).", "PBEsol relaxations and responses to fields and strains, for 1 phase, in our DFT code (96 atoms): 86 s on one H200.", "the phases relaxed again in LDA, in our DFT code, with steps from PET-MAD (96 atoms): 70 s on 8 vCPUs (AMD EPYC).", "LDA relaxations and responses to fields and strains, for 1 phase, in our DFT code (96 atoms): 77 s on one H200.", "HSE06 relaxations and responses to fields and strains, for 1 phase, in our DFT code (96 atoms): 214 s on one H200."]}